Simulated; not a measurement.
{"formula": "Tl4UO2(CO3)3", "space_group": "C2/c", "property": "elastic stiffness", "method": {"name": "r²SCAN, from the stresses under strains of about 1% with the atoms relaxed, at 0 K", "program": "dft", "known_error": "In our tests of r²SCAN on semiconductors and insulators without moments, the bulk modulus was typically 6% from the measured one (167 crystals), and the shear modulus 4%, mostly too high (57)."}, "notes": ["The constants are the independent ones, in Voigt's notation, with x along a and y in the plane of a and b.", "The first three moduli are a polycrystal's, as Hill's means of Reuss's and Voigt's bounds, and they give the sound speeds and the Debye temperature. The hydrostatic bulk modulus is a single crystal's, in the limit of zero pressure. The minimum conductivity is Cahill's estimate of what vibrations alone would carry in the same solid fully disordered, at high temperature, and isn't the crystal's.", "An elastically stable crystal can still have unstable vibrations.", "The values leave out spin–orbit coupling.", "The remaining notes are on the crystal's structure and ground state.", "Where empty 5f levels set the gap, that in r²SCAN can be far narrower than a hybrid functional's, and we haven't tested it against measurement.", "With spin–orbit coupling a gap in r²SCAN is usually too narrow, so it needn't be nearer the real one than the gap without."], "caution": "The crystal's structure or ground state is in some doubt; see the notes after the results.", "structure": {"cell": {"a": 10.664, "b": 9.326, "c": 12.815, "beta": 95.22}, "sites": [["Tl", "8f", 0.1058, 0.1833, 0.0497], ["Tl", "8f", 0.1834, 0.3482, 0.3518], ["U", "4e", 0, 0.6957, 0.25], ["C", "4e", 0, 0.0029, 0.25], ["C", "8f", 0.1123, 0.4619, 0.5881], ["O", "4e", 0, 0.1378, 0.25], ["O", "8f", 0.0448, 0.0729, 0.6764], ["O", "8f", 0.0618, 0.4749, 0.1648], ["O", "8f", 0.0964, 0.3232, 0.5847], ["O", "8f", 0.1564, 0.3048, 0.8193], ["O", "8f", 0.1713, 0.4711, 0.0234]], "relaxed_in": "r²SCAN", "starting_structure": "a calculated one from the Materials Project"}, "values": {"bulk_modulus_GPa": 26.9, "shear_modulus_GPa": 8.7, "young_modulus_GPa": 23.5, "poisson_ratio": 0.35, "elastically_stable": true, "elastic_constants_GPa": {"C11": 30.2, "C12": 22.2, "C13": 20.1, "C22": 50.8, "C23": 23.2, "C33": 40.0, "C44": 9.2, "C55": 9.3, "C66": 7.6, "C15": -1.4, "C25": -5.0, "C35": -2.6, "C46": -0.9}, "density_g_per_cm3": 6.63, "hydrostatic_bulk_modulus_GPa": 25.7, "bulk_modulus_bounds_GPa": [25.7, 28.0], "shear_modulus_bounds_GPa": [8.4, 8.9], "universal_anisotropy_index": 0.39, "bulk_over_shear_modulus": 3.1, "young_moduli_along_x_y_z_GPa": [17.0, 30.5, 24.5], "linear_compressibilities_along_x_y_z_per_TPa": [21.6, 6.04, 11.3], "longitudinal_sound_speed_km_per_s": 2.41, "transverse_sound_speed_km_per_s": 1.14, "mean_sound_speed_km_per_s": 1.29, "debye_temperature_K": 150, "minimum_lattice_thermal_conductivity_W_per_m_K": 0.4}, "ground_state": {"method": "r²SCAN", "program": "dft", "energy_above_hull_meV_per_atom": 0, "magnetic_order": "none"}, "notes_on_the_results": {"notes": ["The remaining notes are on the crystal's structure and ground state.", "The ground state's band edges weren't searched for again with spin–orbit coupling, so its gap with that may be too wide."]}, "run_times": {"this_property": ["r²SCAN relaxation in a fixed cell for the elastic constants, 9 runs (38 atoms, 30 k-points): from 16 s (1 step) to 77 s (9 steps) on 16 vCPUs (AMD EPYC), summing to 7.0 min."]}}